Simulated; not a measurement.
{"material": "amorphous La₆₂Si₃₈ oxide", "family": "amorphous high-κ oxides", "design": {"base": "La", "second": "Si", "second_percent": 38, "third": null, "third_percent": 0, "fourth": null, "fourth_percent": 0, "nitrogen": 0}, "nominal_atomic_percent": {"La": 23.05, "O": 62.83, "Si": 14.13}, "method": "One cell of this glass, which learned potentials quenched from the melt and DFT then relaxed. One cell's values scatter about the glass's. Springs kept the hot anions from pairing. So fast a quench leaves more disorder than a real glass has, and the composition may really crystallise or unmix. VASP then calculated the cells in r²SCAN+rVV10 at one k-point, without spin. A cell counts as relaxed if no force is over 0.15 eV/Å. A learned potential proposes how the ions follow a strain or a field, and directions in which it slides are pinned. That can leave one cell's modulus a fifth too high. The moduli are Voigt's averages, an upper bound. Neighbours are counted within 1.32 times the cation's usual distance to its three nearest anions, and their means are over the cations. The mean bond length averages each kind of bond's median. The formation energy is from the elements' crystals and molecules, whose runs had their own cutoff and k-meshes, with no correction. The electrons' responses are plain r²SCAN's. The spectrum is of independent electrons on a finer mesh, with the empty bands raised by HSE06's shift. Tauc's line is fitted where α is 30,000 to 200,000 per cm, and no gap is given where it ends well below the cells' lowest transitions. The index is at 633 nm, from ε∞ in a finite field, with that spectrum's dispersion.", "check_against_measurements": {"summary": "Against measurements on dense films and bulk glasses of oxides and oxynitrides, this method's mean error, and its root-mean-square error in a change, were: density 1% low and 5% (45 cases); Young's modulus 18% low and 21% (29 cases); index 1% high and 3% (34 cases); dielectric constant κ 3% low and 37% (76 cases); Tauc gap 13% low and 23% (31 cases, and 1 with no value). Over amorphous materials of all sorts, they were 1% high and 2% for 50 bond lengths, and 1% high and 13% for 53 coordination numbers. No formation energy or thermal conductivity was compared.", "properties": {"density": {"bar": "met", "least_change_taken_as_resolved": "12%"}, "Young's modulus": {"bar": "missed, with an error in a change of 21% (23% among films), against a bar of 11% and 64% for predicting no change", "least_change_taken_as_resolved": "26%"}, "refractive index": {"bar": "missed, with an error in a change of 4.1% among films, against a bar of 3.5% and 19% for predicting no change", "least_change_taken_as_resolved": "7%"}, "dielectric constant κ": {"bar": "missed, with an error in a change of 37% (45% among films), against a bar of 15% and 90% for predicting no change", "least_change_taken_as_resolved": "57%"}, "Tauc gap": {"bar": "missed, with an error in a change of 23%, against a bar of 9% and 39% for predicting no change", "least_change_taken_as_resolved": "26%"}, "mean bond length": {"bar": "missed, with an error in a change of 2.7% among films, against a bar of 2% and 22% for predicting no change", "least_change_taken_as_resolved": "4%"}, "mean coordination number": {"bar": "missed, with an error in a change of 13% (15% among films), against a bar of 10% and 69% for predicting no change", "least_change_taken_as_resolved": "17%"}}}, "atoms_in_the_cell": {"La": 24, "O": 64, "Si": 14}, "density_g_per_cm3": 5.28, "youngs_modulus_gpa": 92.912, "mean_coordination": 6.158, "mean_bond_length_angstrom": 2.312, "formation_energy_ev_per_atom": -3.565, "static_dielectric_constant": 17.047, "refractive_index": 1.901, "tauc_gap_ev": 5.954, "bulk_modulus_gpa": 94.637, "shear_modulus_gpa": 34.763, "electronic_dielectric_constant": 3.532, "hse06_gap_between_levels_at_gamma_ev": 5.834, "failures": [], "structure_from_the_learned_potential": {"cubic_cell_side_angstrom": 11.454, "positions_angstrom": {"La": [[1.846, 10.791, 0.955], [5.668, 10.391, 7.518], [6.895, 6.111, 8.273], [11.427, 0.243, 4.599], [8.943, 9.172, 5.828], [0.197, 7.859, 3.714], [8.611, 3.794, 10.979], [9.505, 0.135, 9.536], [10.083, 3.714, 7.298], [3.206, 10.375, 4.327], [5.605, 8.241, 0.173], [1.894, 4.259, 4.741], [9.123, 9.794, 1.753], [2.73, 1.701, 7.153], [6.191, 0.968, 0.713], [2.92, 5.486, 8.84], [6.285, 2.418, 8.599], [1.464, 4.4, 0.662], [6.047, 4.732, 2.397], [6.112, 1.792, 4.759], [1.24, 9.96, 8.034], [5.35, 7.434, 4.843], [9.513, 3.426, 3.427], [10.87, 7.415, 9.913]], "O": [[3.881, 1.982, 9.27], [10.156, 7.587, 1.528], [1.784, 11.211, 6.042], [1.172, 9.979, 3.102], [10.538, 0.002, 0.624], [11.344, 8.464, 6.29], [5.976, 3.763, 6.494], [7.561, 11.407, 5.865], [10.835, 9.637, 9.246], [9.386, 1.857, 5.262], [6.171, 5.872, 11.371], [2.468, 3.387, 2.558], [3.454, 2.103, 4.653], [0.961, 6.236, 5.543], [7.623, 7.068, 6.233], [7.74, 0.129, 2.803], [4.859, 6.996, 2.31], [0.692, 1.969, 0.09], [10.832, 6.082, 7.717], [8.14, 4.249, 8.729], [9.01, 4.781, 5.481], [8.66, 5.207, 1.766], [5.72, 0.211, 9.707], [1.444, 3.594, 9.618], [2.923, 7.854, 3.862], [6.445, 9.875, 1.626], [3.784, 0.239, 11.363], [4.431, 4.96, 4.598], [3.28, 4.099, 6.811], [3.595, 9.145, 1.582], [4.932, 2.36, 2.477], [10.493, 5.445, 11.428], [4.526, 9.247, 5.954], [5.181, 4.647, 9.24], [10.441, 2.595, 9.595], [3.405, 10.886, 8.719], [3.69, 4.698, 11.366], [11.399, 1.555, 2.672], [10.109, 11.238, 6.653], [2.805, 0.688, 2.583], [5.109, 1.09, 6.882], [9.776, 2.626, 1.117], [7.904, 1.498, 10.706], [9.514, 7.169, 4.469], [5.34, 11.174, 3.759], [3.677, 7.517, 10.502], [8.193, 9.553, 10.87], [1.34, 8.785, 11.099], [1.453, 6.246, 10.574], [4.834, 6.154, 6.911], [1.55, 7.428, 7.983], [7.118, 5.988, 4.001], [10.088, 9.86, 3.894], [6.058, 3.331, 11.389], [8.064, 9.944, 8.235], [11.24, 5.343, 2.512], [0.915, 0.931, 9.015], [7.354, 3.123, 3.271], [2.289, 6.932, 1.404], [6.261, 8.44, 9.309], [8.619, 7.47, 9.264], [7.129, 9.157, 4.051], [0.658, 2.885, 6.045], [8.505, 1.617, 7.72]], "Si": [[4.088, 0.459, 9.794], [2.265, 7.487, 11.257], [10.899, 1.5, 1.145], [0.414, 7.01, 6.858], [10.08, 5.949, 1.484], [3.411, 7.725, 2.337], [5.217, 4.633, 10.874], [0.561, 2.264, 9.851], [7.843, 8.882, 9.44], [8.358, 6.192, 5.017], [4.695, 4.684, 6.183], [3.411, 2.117, 3.0], [6.634, 10.422, 3.176], [8.85, 0.793, 6.367]]}}, "structure_relaxed_by_dft": {"cubic_cell_side_angstrom": 11.432, "positions_angstrom": {"La": [[1.84, 10.767, 0.956], [5.658, 10.371, 7.507], [6.875, 6.094, 8.26], [11.405, 0.26, 4.599], [8.925, 9.158, 5.806], [0.203, 7.843, 3.71], [8.594, 3.792, 10.961], [9.493, 0.138, 9.516], [10.065, 3.697, 7.283], [3.201, 10.356, 4.321], [5.593, 8.224, 0.172], [1.885, 4.254, 4.72], [9.126, 9.784, 1.735], [2.72, 1.701, 7.15], [6.19, 0.965, 0.719], [2.899, 5.493, 8.808], [6.256, 2.414, 8.593], [1.47, 4.405, 0.663], [6.017, 4.716, 2.396], [6.096, 1.783, 4.749], [1.244, 9.932, 8.023], [5.333, 7.418, 4.839], [9.486, 3.425, 3.423], [10.83, 7.408, 9.915]], "O": [[3.875, 1.97, 9.261], [10.151, 7.574, 1.503], [1.783, 11.193, 6.03], [1.17, 9.951, 3.092], [10.557, 0.006, 0.645], [11.302, 8.441, 6.276], [5.965, 3.745, 6.489], [7.529, 11.382, 5.846], [10.813, 9.62, 9.224], [9.341, 1.874, 5.26], [6.191, 5.871, 11.321], [2.458, 3.389, 2.555], [3.454, 2.102, 4.654], [0.96, 6.221, 5.526], [7.612, 7.068, 6.226], [7.743, 0.124, 2.806], [4.853, 6.969, 2.303], [0.704, 1.992, 0.099], [10.827, 6.047, 7.72], [8.122, 4.248, 8.711], [9.004, 4.781, 5.472], [8.645, 5.189, 1.772], [5.717, 0.199, 9.695], [1.454, 3.59, 9.556], [2.926, 7.835, 3.867], [6.464, 9.842, 1.614], [3.781, 0.23, 11.361], [4.428, 4.933, 4.574], [3.262, 4.09, 6.798], [3.6, 9.133, 1.582], [4.919, 2.355, 2.461], [10.481, 5.417, 11.406], [4.52, 9.242, 5.941], [5.155, 4.637, 9.219], [10.423, 2.59, 9.582], [3.394, 10.846, 8.717], [3.7, 4.703, 11.39], [11.38, 1.596, 2.692], [10.086, 11.229, 6.644], [2.778, 0.685, 2.593], [5.088, 1.083, 6.867], [9.744, 2.619, 1.118], [7.894, 1.485, 10.687], [9.493, 7.163, 4.438], [5.324, 11.156, 3.719], [3.675, 7.507, 10.475], [8.22, 9.535, 10.844], [1.338, 8.788, 11.067], [1.445, 6.24, 10.546], [4.823, 6.143, 6.891], [1.552, 7.426, 7.963], [7.093, 5.971, 3.997], [10.075, 9.854, 3.879], [6.059, 3.325, 11.361], [8.055, 9.924, 8.2], [11.236, 5.329, 2.517], [0.915, 0.913, 9.018], [7.331, 3.108, 3.268], [2.27, 6.931, 1.405], [6.249, 8.431, 9.287], [8.604, 7.445, 9.231], [7.092, 9.131, 4.071], [0.639, 2.878, 6.009], [8.457, 1.606, 7.72]], "Si": [[4.082, 0.445, 9.79], [2.257, 7.483, 11.227], [10.891, 1.516, 1.159], [0.41, 6.991, 6.847], [10.068, 5.93, 1.486], [3.407, 7.71, 2.337], [5.213, 4.634, 10.855], [0.571, 2.266, 9.833], [7.836, 8.866, 9.413], [8.34, 6.188, 5.005], [4.682, 4.668, 6.167], [3.398, 2.112, 2.997], [6.631, 10.394, 3.17], [8.815, 0.794, 6.36]]}}, "run_times": ["melt and quench on the learned potential PET-MAD-S 1.6 (with VASP's single points, to correct its pressure), 6 runs (97 to 102 atoms): 7,015 to 8,743 s each on 4 vCPUs (AMD EPYC).", "r²SCAN+rVV10 relaxation in VASP, 6 runs (97 to 102 atoms): 494 to 1,021 s each on 16 vCPUs (AMD EPYC, Intel Xeon).", "r²SCAN response to a field in VASP, 4 runs (97 to 102 atoms): 2,004 to 4,502 s each on 16 vCPUs (AMD EPYC).", "r²SCAN+rVV10 force constants in VASP, 4 runs (97 to 102 atoms): 1,014 to 1,413 s each on 16 vCPUs (AMD EPYC, Intel Xeon).", "r²SCAN+rVV10 elastic constants in VASP, 6 runs (97 to 102 atoms): 1,483 to 2,812 s each on 16 vCPUs (AMD EPYC, Intel Xeon).", "HSE06 levels in VASP, 4 runs (97 to 102 atoms): 303 to 564 s each on 16 vCPUs (AMD EPYC, Intel Xeon).", "r²SCAN optical spectrum in VASP, 4 runs (97 to 102 atoms): 1,081 to 1,951 s each on 16 vCPUs (AMD EPYC)."]}